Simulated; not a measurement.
{"formula": "TaV5Ir2", "space_group": "P-4m2", "property": "plasma frequency and Fermi velocity", "method": {"name": "r²SCAN", "program": "The DFT code and BoltzTraP2 26.3.1", "known_error": "In our tests on 28 metals, its plasma frequencies missed the measured ones by 13% in the median and were mostly too high, most of all in the magnets Fe and FeSn, at 1.7 and 2.6 times the measured."}, "notes": ["BoltzTraP2 interpolated the bands from 448 irreducible k-points. The sums over the Fermi surface are at 300 K, without spin–orbit coupling. The plasma frequency is Drude's, unscreened. All electrons are taken to have one mean free path λ, which isn't calculated. Correlations that make electrons heavier are left out."], "values": {"plasma_frequency_eV": 3.87, "rms_fermi_velocity_1e5_m_per_s": 4.29, "resistivity_times_mean_free_path_1e-16_ohm_m2": 14.4, "lowest_plasma_frequency_eV": 3.85, "highest_plasma_frequency_eV": 3.91, "resistivity_times_mean_free_path_along_best_axis_1e-16_ohm_m2": 14.0, "resistivity_times_mean_free_path_along_worst_axis_1e-16_ohm_m2": 14.6}, "structure": {"cell": {"a": 4.811, "c": 4.871}, "sites": [["Ta", "1a", 0, 0, 0], ["V", "1d", 0, 0, 0.5], ["V", "4k", 0.2513, 0.5, 0.253], ["Ir", "2g", 0, 0.5, 0.7448]], "relaxed_in": "r²SCAN", "starting_structure": "a calculated one from the Open Quantum Materials Database"}, "ground_state": {"method": "r²SCAN", "program": "dft", "energy_above_hull_meV_per_atom": 31, "magnetic_order": "none"}, "notes_on_the_results": {"notes": ["The plasma frequency is 3.85 eV in the ab plane and 3.91 along c, with a root mean square of 3.87. On their own k-mesh, these sums have 0.44 states per eV and atom at the Fermi level.", "The resistivity times λ is 14.6 × 10⁻¹⁶ Ω m² in the ab plane and 14.0 along c, with a harmonic mean of 14.4."]}, "run_times": {"this_property": ["r²SCAN single point with band energies, 2 runs (8 atoms, 392 k-points): 17 s (bands at 75 k-points) and 25 s (bands at 180 k-points) on 4 vCPUs (AMD EPYC).", "r²SCAN single point with band energies, 3 runs (8 atoms, 392 k-points): from 13 s (bands at 448 k-points) to 17 s (bands at 320 k-points) on 16 vCPUs (AMD EPYC), summing to 45 s.", "BoltzTraP2, band interpolation and Boltzmann transport, 3 runs (8 atoms): from 4 s (7 bands, 180 irreducible k-points) to 6 s (7 bands, 448 irreducible k-points) on 4 vCPUs (AMD EPYC), summing to 15 s.", "Together these used 16 vCPU-minutes."]}}